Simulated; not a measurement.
{"formula": "Mg6SnO8", "space_group": "Fm-3m", "property": "point defect", "of": {"defect": "Sn vacancy"}, "method": {"name": "r²SCAN supercell at one k-point, searched from several starting structures in PBEsol, corrected for its size, and set against HSE06's band edges", "program": "VASP 6.6.1, with our DFT code for the band edges and the permittivity, and pydefect 0.10.1 for the correction"}, "notes": ["Each charge's spin was chosen at a k-point that splits degenerate levels, and in PBEsol unless another came close there, so a higher one may be the true one.", "The remaining notes are on the crystal's structure and ground state.", "The gap in r²SCAN is typically 20 to 30% too narrow, by our tests."], "caution": "Some of these results are doubtful; see the notes after them.", "values": {"stable_charges": null, "transition_levels": null, "formation_energy_with_fermi_level_at_valence_band_top_eV": null, "formation_energy_with_fermi_level_in_mid_gap_eV": null}, "structure": {"cell": {"a": 8.537}, "sites": [["Mg", "24d", 0, 0.25, 0.25], ["Sn", "4a", 0, 0, 0], ["O", "8c", 0.25, 0.25, 0.25], ["O", "24e", 0.2391, 0, 0]], "relaxed_in": "r²SCAN", "starting_structure": "a guess, made by putting other elements into a known structure and scaling its cell"}, "ground_state": {"method": "r²SCAN", "program": "our DFT code", "energy_above_hull_meV_per_atom": 64, "magnetic_order": "none"}, "notes_on_the_results": {"notes": ["The perfect crystal gains by a distortion that a defect or a carrier set off in another calculation, so it is probably unstable at 0 K, and these numbers are for the undistorted form.", "Charges from +2 to −4 were calculated, in a supercell of 90 atoms whose images lie 10.5 Å apart. There, at one mean-value k-point, away from Γ, VASP relaxed 51 defect structures with PBEsol, and then, with r²SCAN, the best at each charge that the defect held. A relaxation stops, often at its first step in the second functional, once it is predicted to gain under 4 meV more in the first or 8 meV in the second, and that gain is counted. One that runs out of steps may have up to 50 meV left. The size correction (after Kumagai and Oba) uses a static permittivity of 9.7.", "The band edges are HSE06's, by our DFT code, 5.6 eV apart. Aligned by the mean electrostatic potential, HSE06's valence-band top lies 0.78 eV below r²SCAN's, and its conduction-band bottom 0.13 eV above r²SCAN's, whose gap is 4.66 eV with the supercell's settings. These values leave out spin–orbit coupling, which hardly changes the ground state's gap. Unless it is said below, a deep level stays put while those edges move, so its depth changes by that edge's shift.", "The defect's levels aren't settled, since at a charge of −2 a run didn't finish or didn't settle.", "The study goes on without counting those runs of the defect, so none of the numbers below is settled. As the Fermi level rises through the gap, the defect's charge goes from +1 to 0, then −1, then −2, then −3, then −4. (+1/0) lies 1.35 eV above the valence-band top and 4.22 eV below the conduction-band bottom. (0/−1) lies 1.94 eV above the valence-band top and 3.63 eV below the conduction-band bottom. (−1/−2) lies 2.47 eV above the valence-band top and 3.10 eV below the conduction-band bottom. (−2/−3) isn't settled: it comes out 2.73 eV above the valence-band top and 2.84 eV below the conduction-band bottom, but would move towards the trapped hole's level by as much as that one is too deep. The crossing (−2/−4) doesn't depend on that, and lies 3.45 eV above the valence-band top. (−3/−4) lies 4.16 eV above the valence-band top and 1.41 eV below the conduction-band bottom: its hole traps itself on a single O (one with 4 Mg neighbours). That comes from the closed shell's own orbital, counted from the band edge, which avoids the self-interaction that spreads such a carrier. This level moves with that edge, so HSE06's shift is no part of its depth.", "At a charge of −4, its 6 nearest O (at first 2.04 Å away) move about 0.15 Å outwards. At a charge of −2, with two unpaired electrons and 92% of the atoms' spin on six O, its 6 nearest O (at first 2.04 Å away) move about 0.1 Å outwards. At a charge of −1, with three unpaired electrons and 91% of the atoms' spin on six O, its 6 nearest O (at first 2.04 Å away) move about 0.05 Å outwards. At a charge of 0, with four unpaired electrons and 92% of the atoms' spin on six O, its 6 nearest O (at first 2.04 Å away) move by under 0.05 Å on average. At a charge of +1, with five unpaired electrons and 91% of the atoms' spin on six O, its 6 nearest O (at first 2.04 Å away) move by under 0.05 Å on average. At a charge of −3 the defect has the trapped hole. 85% of its orbital is on one O. The O's 4 bonds to Mg, of 2.00 Å, lengthen by 0.13 Å.", "Formation energy, not settled: 4.71 eV with the Fermi level in mid-gap (4.58 eV at the valence-band top and −5.06 eV at the conduction-band bottom), under the conditions of growth that favour the defect most, with a chemical potential, counted from the element at 0 K, of −3.48 eV for Sn, in equilibrium with O₂ gas at 1000 K and 1 bar, solid MgO from the Materials Project and solid Mg₂SnO₄ from Alexandria. Under the conditions that favour it least, it costs 3.48 eV more. Where the energy is below zero, the defect would form until it had moved the Fermi level. These energies put the crystal 64 meV per atom above its competing phases of other formulas, so it is taken as level with them, which narrows the chemical potentials' range or fixes them.", "At a charge of −1 the defect can capture an electron from the conduction-band bottom, which frees 3.10 eV. Its luminescence isn't settled, since its levels aren't, so these numbers are only for information. The atoms then move, by 1.0 amu^½ Å in mass-weighted distance, and give 0.76 eV to phonons, so the emission peaks at 2.34 eV. Of that relaxation, 0.44 eV is the correction for the cell's size, mostly for the ions' polarisation beyond it. The motion and its forces are only those within the cell. By the forces that set off that motion, the phonons' mean energy is 62 meV, and so the Huang–Rhys factor is 12. That makes the band 0.51 eV wide at half its height in the cold, and 0.56 eV at 300 K. The two states' parabolas cross 1.8 eV up, which is the classical barrier to capture without light. Any error in HSE06's gap passes into these energies.", "At a charge of −2 at least one starting structure didn't settle, or rearranged the whole cell, and is left out. At a charge of −2 or above, the vacancy's holes can bond the anions around it in many ways. So further starting structures brought those anions together, or moved one towards the empty site. The most promising new structures, if any, were also relaxed in r²SCAN, and count where it finds them clearly lower. A still lower one isn't ruled out."], "on_the_method": {"known_error": "This sort of defect wasn't checked systematically, but donors' levels deeper than 0.1 eV were 0.4 eV from measured ones on average, and anion vacancies' 0.6 eV; formation energies were 0.5 eV off for Schottky and Frenkel pairs, nearly all in halides, and a like calculation of neutral oxygen vacancies was 0.8 eV off."}}, "run_times": {"this_property": ["Our DFT code, HSE06 single point with band energies (15 atoms, 3×3×3 k-mesh, bands at 1 k-point): 12 s on 16 vCPUs (AMD EPYC).", "Our DFT code, r²SCAN single point with band energies (15 atoms, 5×5×5 k-mesh, bands at 4 k-points): 4 s on 4 vCPUs (AMD EPYC).", "Our DFT code, r²SCAN DFPT Γ-point phonons, permittivity and Born charges with their ground state (15 atoms, 4×4×4 k-mesh, further k-points of its own for the field's response): 16 s on 16 vCPUs (AMD EPYC).", "pydefect, finite-size charge corrections, 53 runs: 2 to 4 s each on 4 vCPUs, summing to 2.0 min.", "Its runs, timed or not, include those on the perfect crystal, and any on an element, but not those behind its hull of competing phases."]}}